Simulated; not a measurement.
{"formula": "Mg3Rh5Si6", "space_group": "Pmmn", "property": "optical response and colour of a metal", "method": {"name": "r²SCAN", "program": "dft", "known_error": "In our tests on 21 metals, its reflectance near 633 nm missed the measured one by 4 percentage points in the median, but by 19 to 28 in copper, TiN and AuAl₂, and in an earlier test by 38 in VN."}, "notes": ["The spectrum is that of independent particles, without local fields or spin–orbit coupling. The free electrons' damping isn't calculated, but taken as 0.1 eV. The transitions between bands are smeared by 0.1 eV, and their lifetimes, which would smooth peaks and dips, are left out.", "A reflectance is a flat surface's at normal incidence, and the colour is that of its mirror reflection in daylight. They and ε are means over polarisations. The film is free-standing and has that mean ε, and the sunlight is AM1.5G. The sphere is far smaller than the wavelength, and a value for a range is a mean over photon energy.", "The lowest plasmon is taken as the first energy at which ε₁ rises through zero with an ε₂ under 2, or under 5 if that zero is sharp. The strongest peak of energy loss can lie far higher. Over 8 eV ε₁ often grazes zero, so the plasmon can be many eV wide, and another zero could have counted. Its energy hasn't been tested against measurement."], "caution": "The crystal's structure or ground state is in some doubt; see the notes after the results.", "structure": {"origin_choice": 2, "cell": {"a": 3.78, "b": 11.859, "c": 9.322}, "sites": [["Mg", "2a", 0.25, 0.25, 0.1941], ["Mg", "4e", 0.25, 0.5534, 0.2567], ["Rh", "2a", 0.25, 0.25, 0.6633], ["Rh", "4e", 0.25, 0.133, 0.9302], ["Rh", "4e", 0.25, 0.5932, 0.6534], ["Si", "2b", 0.25, 0.75, 0.1177], ["Si", "2b", 0.25, 0.75, 0.4938], ["Si", "4e", 0.25, 0.0859, 0.5058], ["Si", "4e", 0.25, 0.5672, 0.9265]], "relaxed_in": "r²SCAN", "starting_structure": "a calculated one from the Alexandria database"}, "values": {"unscreened_plasma_energy_of_free_electrons_eV": 3.71, "least_unscreened_plasma_energy_over_polarisations_eV": 1.36, "polarisation_of_plasmon_and_onset": "along a", "lowest_plasmon_eV": 19.6, "interband_onset_eV": null, "reflectance_percent": {"450 nm": 47, "550 nm": 49, "633 nm": 55, "650 nm": 56}, "permittivity_at_633_nm": {"ε1": -3.1, "ε2": 15}, "interband_ε2": {"0.5 eV": 72, "0.75 eV": 51, "1 eV": 35, "1.25 eV": 30, "1.5 eV": 23, "2 eV": 15, "3 eV": 13, "5 eV": 6.9}, "plasmonic_quality_−ε1/ε2_at_633_nm": 0.2, "colour_CIELAB": {"L*": 76, "a*": 4, "b*": 3, "C*": 5}, "sunlight_absorbed_by_an_opaque_piece_percent": 42, "daylight_through_a_10_nm_film_percent": 31, "width_of_hyperbolic_range_eV": 0.0, "absorption_of_a_small_sphere_in_water_um2_per_um3": {"400 to 700 nm": 18, "700 to 1350 nm": 5.0}, "mean_interband_ε2_from_800_to_2500_nm": 40}, "ground_state": {"method": "r²SCAN", "program": "dft", "energy_above_hull_meV_per_atom": 92, "magnetic_order": "none"}, "notes_on_the_results": {"notes": ["The free electrons' plasma energy is 3.71 eV (5.6 along a, 2.8 along b and 1.4 along c). The plasmon is given for light polarised along a, where the crystal conducts best. That polarisation's ε₁ first rises through zero at 2.64 eV, but with an ε₂ of 9.7 that is too damped to count as a plasmon. The lowest zero that is sharp, or has little loss, is the plasmon at 19.60 eV.", "Up to 8 eV, the mean ε₂ of the transitions between bands has a local peak of 8.8 at 7.1 eV. For light polarised along a, the ε₂ of the transitions between bands is already over 1 at 0.3 eV, the lowest energy that is looked at, so no onset is given. A clear window, in which it stays under 1 just above the plasmon, is looked for only where the plasmon lies under 5 eV.", "At 633 nm, by axis, ε is −8.0 + 12i along a, −5.2 + 20i along b and 4.0 + 14i along c. Depending on the polarisation, it reflects 62% along a, 59% along b and 44% along c, a contrast of 18 points.", "The absorption of a small sphere of it in water has no strong, clear peak between 0.5 and 5 eV, but rises to 53 μm² per μm³ by 5 eV. The sphere's plasmon needs ε₁ near −3.5 and a small ε₂.", "From 1.48 eV to 3.29 eV, ε₁ is negative for one polarisation and positive for another, and that is the widest of several such stretches. But to count as hyperbolic it has to be larger in size than ε₂ in both, and no such range is 0.05 eV wide. Within that stretch it comes nearest at 2.16 eV, where ε is −4.8 + 9.7i along a, −2.8 + 17i along b and 5.9 + 15i along c.", "The remaining notes are on the crystal's structure and ground state.", "Started from a learned potential's guess instead, DFT relaxes the crystal into another form, with space group Pmmn and 14.50 Å³ per atom, which is 6 meV per atom lower, and which the energy above the hull doesn't count."]}, "run_times": {"this_property": ["r²SCAN single point with independent-particle optics (28 atoms, 144 k-points, 72-point k-mesh for the optics, 321 bands, k·p interpolation between the k-points): 3.8 min on 16 vCPUs (Intel Xeon)."]}}